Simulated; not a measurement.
{"formula": "Ba3SrSn2O6", "space_group": "P-3m1", "property": "lattice thermal conductivity", "of": {"temperature_K": 300}, "method": {"name": "harmonic phonons by finite displacements in r²SCAN", "program": "Our DFT code for the forces and phonopy 4.13 for the interpolation, with our own scripts for the force constants and sums", "known_error": "In our tests of r²SCAN, 11 of 136 crystals with a measured structure had an imaginary mode, and in 7 crystals whose lowest mode was at 20i to 73i cm⁻¹, VASP's lay within 9 cm⁻¹ of it."}, "notes": ["The values leave out spin–orbit coupling.", "The remaining notes are on the crystal's structure and ground state.", "The gap in r²SCAN is typically 20 to 30% too narrow, by our tests."], "caution": "Some of these results are doubtful; see the notes after them.", "structure": {"cell": {"a": 6.256, "c": 7.099}, "sites": [["Ba", "1a", 0, 0, 0], ["Ba", "2d", "1/3", "2/3", 0.3818], ["Sr", "1b", 0, 0, 0.5], ["Sn", "2d", "1/3", "2/3", 0.8617], ["O", "6i", 0.1772, 0.8228, 0.7043]], "relaxed_in": "r²SCAN", "starting_structure": "a calculated one from the Alexandria database"}, "values": {"conductivity_W_per_m_K": null}, "ground_state": {"method": "r²SCAN", "program": "our DFT code", "energy_above_hull_meV_per_atom": 14, "magnetic_order": "none"}, "notes_on_the_results": {"notes": ["No conductivity was calculated, since the Boltzmann equation needs every phonon to be real.", "There are imaginary modes at 4 of the 4 wavevectors that were calculated. The lowest calculated mode is 126i cm⁻¹ at A. It has 100% of its kinetic energy on O, and moves the atoms mostly perpendicular to c. O moves furthest. So the crystal would distort at 0 K, unless zero-point motion prevents it. Heat can make such a structure stable, which harmonic phonons can't show."]}, "run_times": {"this_property": ["Our DFT code, r²SCAN single point (12 atoms, 144 k-points): 10 s on 4 vCPUs (AMD EPYC).", "Our DFT code, r²SCAN single point, 41 runs: from 10 s (12 atoms, 144 k-points) to 28 s (24 atoms, 72 k-points) on 16 vCPUs (AMD EPYC), summing to 13 min.", "Our DFT code, r²SCAN DFPT permittivity and Born charges with their ground state (12 atoms, 100 k-points, further k-points of its own for the field's response): 21 s on 4 vCPUs (AMD EPYC 9R45).", "phonopy, phonon spectrum and thermal properties from given force constants (12 atoms): 3 s on 4 vCPUs (AMD EPYC).", "phonopy, phonon density of states from given force constants (12 atoms): 2 s on 4 vCPUs (AMD EPYC).", "Together these used 3.4 vCPU-hours."]}}